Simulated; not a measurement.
{"formula": "Ba3GeSe5", "space_group": "Pnma", "property": "electric field gradients and quadrupole couplings", "method": {"name": "r²SCAN+rVV10", "program": "dft", "known_error": "In our tests on 74 crystals, 83 quadrupole couplings of various elements lay typically 10% from the measured ones, and within 25% four times in five, though small ones can be far off."}, "notes": ["The gradients are for atoms at rest. Vzz is the tensor's principal value of largest size. A coupling is the size of eQVzz/h, for the isotope's tabulated quadrupole moment Q (Stone, IAEA, INDC(NDS)-0833, 2021). A site's number counts its element's sites in the structure's order.", "The remaining notes are on the crystal's structure and ground state.", "The gap in r²SCAN+rVV10 is typically 20 to 30% too narrow, by our tests."], "values": {"sites": {"Ba1": {"Vzz_1e21_V_per_m2": -3.5, "asymmetry": 0.48, "Vzz_axis": "at 78° to its shortest bond (to Se)", "isotope": "137Ba", "quadrupole_coupling_size_MHz": 20.0, "highest_NQR_line_MHz": 10.4}, "Ba2": {"Vzz_1e21_V_per_m2": -6.55, "asymmetry": 0.58, "Vzz_axis": "at 33° to its shortest bond (to Se)", "isotope": "137Ba", "quadrupole_coupling_size_MHz": 37.4, "highest_NQR_line_MHz": 19.7}, "Ge": {"Vzz_1e21_V_per_m2": 0.8, "asymmetry": 0.29, "isotope": "73Ge", "quadrupole_coupling_size_MHz": 3.77, "highest_NQR_line_MHz": 0.624}, "Se1": {"Vzz_1e21_V_per_m2": 32.0, "asymmetry": 0.12}, "Se2": {"Vzz_1e21_V_per_m2": 30.4, "asymmetry": 0.04}, "Se3": {"Vzz_1e21_V_per_m2": 3.46, "asymmetry": 0.8}, "Se4": {"Vzz_1e21_V_per_m2": 30.7, "asymmetry": 0.06}}}, "structure": {"cell": {"a": 12.452, "b": 9.945, "c": 8.943}, "sites": [["Ba", "4c", 0.0177, 0.25, 0.1129], ["Ba", "8d", 0.1826, 0.0153, 0.5748], ["Ge", "4c", 0.3981, 0.25, 0.807], ["Se", "4c", 0.0033, 0.25, 0.4778], ["Se", "4c", 0.2117, 0.25, 0.8475], ["Se", "4c", 0.2633, 0.25, 0.3154], ["Se", "8d", 0.0557, 0.5575, 0.1755]], "relaxed_in": "r²SCAN+rVV10", "starting_structure": "a calculated one from the Open Quantum Materials Database"}, "ground_state": {"method": "r²SCAN+rVV10", "program": "dft", "energy_above_hull_meV_per_atom": 3, "magnetic_order": "none"}, "run_times": {"this_property": ["r²SCAN+rVV10 single point with electric field gradients (36 atoms, 36 k-points): 34 s on 16 vCPUs (Intel Xeon)."]}}